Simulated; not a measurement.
{"material": "Ta₂Se on diamond(001)", "family": "contacts to diamond", "design": {"semiconductor": "diamond", "face": "(001)", "contact": "Ta2Se", "termination": null}, "name": "Ta₂Se on diamond(001)", "semiconductor": "diamond", "semiconductor_face": "(001)", "contact": "Ta2Se", "contact_structure": "relaxed from COD 1540056", "contact_space_group": "P4/nmm", "spin": "none, so any magnetic order is left out", "terminating_element": null, "segregated_element": null, "method": "Periodic cells of alternating semiconductor and contact, each with two interfaces and its own orientation of the contact, which takes the strain. The learned potential PET-MAD chose each cell's endings and arrangement. Our DFT code then relaxed all but the semiconductor's middle in r²SCAN (PAW, 480 eV). A barrier joins r²SCAN's Fermi level to the bulk's HSE06 band edges through the electrostatic potential in that middle, with spin–orbit coupling in the valence edge. It and the interface energy are means of the cell's two interfaces. The interface energy is against the bulk semiconductor and the strained contact, whose strain energy is the learned potential's, at the chemical potentials given, and against the pure element for any added atoms. A relaxation has settled once its forces are under 0.12 eV/Å and the next step promises under 0.03 eV, or once they are under 0.35 eV/Å and two steps have gained under 0.03 eV.", "check_against_measurements": {"summary": "This method failed its comparison with measurements on such contacts. Against published hole barriers of 38 contacts on bare or terminated diamond, it was 0.62 eV off (root mean square), and 0.31 eV too high on average. The difference between two contacts or terminations was 0.66 eV off, which ties with the 0.67 eV of predicting none. Compounds and interface energies are unchecked. That comparison came before terminated faces were made to keep their order, and a rerun of most of those cases was no better. The calculated gap is 5.30 eV, against a measured 5.47 (as quoted by Baumann and Nemanich, Journal of Applied Physics 83, 2072, 1998). So these values are this method's, and aren't known to be a real contact's.", "properties": {}}, "notes": ["with one cell, the barrier is that of the arrangement found, and another search could give a different one", "every interface is clean and at 0 K; the search lets the outer 3 to 4 Å of each crystal mix, which for a reactive metal can take up most or all of the contact, as that may be only 11 Å thick", "the search is short and can miss the lowest arrangement, and the barriers have no image lowering or band bending", "the k-mesh is shifted to leave out the zone's centre, so states at a band's very edge aren't sampled; a negative barrier means that the Fermi level lies in the band, and its size is rough", "VASP supplied the band edges' small steps from the k-mesh to the true extrema, and the spin–orbit shift"], "electron_barrier_eV": 3.95, "hole_barrier_eV": 1.35, "hse06_band_gap_eV": 5.3, "interface_energy_J_per_m2": 3.54, "values_are": "means over the cells", "cells_without_a_result": 0, "barrier_standard_error_eV": 0.14, "barrier_standard_error_is": "from the 0.14 eV by which such a contact's cells usually scatter", "chemical_potentials_against_the_elements_eV": {"C": 0.0, "Ta": -0.39, "Se": -0.79}, "cells": [{"contact_face": "(001)", "contact_strains_percent": [0.1, 0.1], "area_angstrom2": 57.1, "formula": "C189Se20Ta30", "electron_barrier_eV": 3.95, "hole_barrier_eV": 1.35, "interface_energy_J_per_m2": 3.54, "k_mesh": [4, 4, 1], "largest_force_eV_per_angstrom": 0.112, "relaxation_settled": true, "thickest_mixed_layer_angstrom": 0.0, "contact_atoms": 50, "contact_atoms_over_3.6_angstrom_from_the_semiconductors": 30, "structure_from_the_learned_potential": {"lattice_angstrom": [[7.553, 0.0, 0.0], [0.0, 7.553, 0.0], [-2.478, -2.535, 36.926]], "species": ["Se", "Se", "Se", "Se", "Se", "Ta", "Ta", "Ta", "Ta", "Ta", "C", "C", "C", "C", "C", "C", "C", "C", "C", "C", "C", "C", "C", "C", "C", "C", "C", "C", "C", "C", "C", "C", "C", "C", "C", "C", "C", "C", "C", "C", "C", "C", "C", "C", "C", "C", "C", "C", "C", "C", "C", "C", "C", "C", "C", "C", "C", "C", "C", "C", "C", "C", "C", "C", "C", "C", "C", "C", "C", "C", "C", "C", "C", "C", "C", "C", "C", "C", "C", "C", "C", "C", "C", "C", "C", "C", "C", "C", "C", "C", "C", "C", "C", "C", "C", "C", "C", "C", "C", "C", "C", "C", "C", "C", "C", "C", "C", "C", "C", "C", "C", "C", "C", "C", "C", "C", "C", "C", "C", "C", "C", "C", "C", "C", "C", "C", "C", "C", "C", "C", "C", "C", "C", "C", "C", "C", "C", "C", "C", "C", "C", "C", "C", "C", "C", "C", "C", "C", "C", "C", "C", "C", "C", "C", "C", "C", "C", "C", "C", "C", "C", "C", "C", "C", "C", "C", "C", "C", "C", "C", "C", "C", "C", "C", "C", "C", "C", "C", "C", "C", "C", "C", "C", "C", "C", "C", "C", "C", "C", "C", "C", "C", "C", "C", "C", "C", "C", "C", "C", "Ta", "Ta", "Ta", "Ta", "Ta", "Se", "Se", "Se", "Se", "Se", "Se", "Se", "Se", "Se", "Se", "Ta", "Ta", "Ta", "Ta", "Ta", "Ta", "Ta", "Ta", "Ta", "Ta", "Ta", "Ta", "Ta", "Ta", "Ta", "Ta", "Ta", "Ta", "Ta", "Ta", "Se", "Se", "Se", "Se", "Se"], "cartesian_positions_angstrom": [[5.844, 1.829, -11.972], [1.72, 3.204, -11.981], [0.014, 6.288, -11.85], [4.714, 4.963, -11.666], [2.855, 0.069, -11.664], [6.998, 3.923, -10.851], [0.572, 1.11, -10.851], [3.783, 2.523, -10.474], [2.164, 5.353, -10.227], [5.403, 7.248, -10.219], [3.779, 6.292, -8.982], [3.823, 1.225, -8.936], [3.74, 3.808, -8.935], [0.802, 3.818, -8.84], [6.757, 1.213, -8.844], [6.739, 6.27, -8.802], [0.824, 6.316, -8.799], [0.834, 1.243, -8.791], [6.733, 3.785, -8.792], [3.73, 7.541, -8.104], [3.826, 5.046, -8.105], [3.776, 2.514, -8.086], [1.16, 2.526, -8.029], [6.396, 2.505, -8.031], [6.376, 7.538, -7.983], [1.188, 5.049, -7.981], [1.156, -0.002, -7.974], [6.396, 5.032, -7.979], [2.479, 2.511, -7.19], [5.076, 2.519, -7.195], [2.476, -0.001, -7.165], [5.077, 5.034, -7.166], [5.047, -0.0, -7.157], [2.512, 5.036, -7.152], [-0.0, 2.518, -7.02], [7.559, -0.003, -6.99], [-0.001, 5.041, -6.995], [2.499, 1.257, -6.272], [5.042, 6.295, -6.257], [5.055, 3.774, -6.272], [2.508, 6.294, -6.257], [2.515, 3.774, -6.27], [5.037, 1.258, -6.272], [7.551, 1.262, -6.16], [0.005, 3.772, -6.162], [7.55, 6.294, -6.148], [3.775, 6.293, -5.368], [3.772, 1.26, -5.377], [3.781, 3.77, -5.377], [1.274, 3.77, -5.322], [6.278, 1.266, -5.323], [6.286, 3.775, -5.322], [1.27, 1.257, -5.321], [1.271, 6.289, -5.311], [6.278, 6.298, -5.315], [3.776, 2.515, -4.47], [3.775, 7.554, -4.468], [3.78, 5.032, -4.469], [1.273, 5.028, -4.436], [6.284, 0.002, -4.439], [6.282, 2.518, -4.44], [1.27, 7.553, -4.436], [1.271, 2.516, -4.441], [6.28, 5.037, -4.44], [0.0, 0.0, -3.561], [0.0, 2.518, -3.561], [0.0, 5.036, -3.561], [2.518, 0.0, -3.561], [2.518, 2.518, -3.561], [2.518, 5.036, -3.561], [5.036, 0.0, -3.561], [5.036, 2.518, -3.561], [5.036, 5.036, -3.561], [0.0, 1.259, -2.67], [0.0, 3.777, -2.67], [0.0, 6.294, -2.67], [2.518, 1.259, -2.67], [2.518, 3.777, -2.67], [2.518, 6.294, -2.67], [5.036, 1.259, -2.67], [5.036, 3.777, -2.67], [5.036, 6.294, -2.67], [1.259, 6.294, -1.78], [1.259, 1.259, -1.78], [1.259, 3.777, -1.78], [3.777, 6.294, -1.78], [3.777, 1.259, -1.78], [3.777, 3.777, -1.78], [6.294, 6.294, -1.78], [6.294, 1.259, -1.78], [6.294, 3.777, -1.78], [1.259, 7.553, -0.89], [1.259, 2.518, -0.89], [1.259, 5.036, -0.89], [3.777, 7.553, -0.89], [3.777, 2.518, -0.89], [3.777, 5.036, -0.89], [6.294, 7.553, -0.89], [6.294, 2.518, -0.89], [6.294, 5.036, -0.89], [2.518, 5.036, 0.0], [2.518, 0.0, 0.0], [2.518, 2.518, 0.0], [5.036, 5.036, 0.0], [5.036, 0.0, 0.0], [5.036, 2.518, 0.0], [7.553, 5.036, 0.0], [7.553, 0.0, 0.0], [7.553, 2.518, 0.0], [2.518, 6.294, 0.89], [2.518, 1.259, 0.89], [2.518, 3.777, 0.89], [5.036, 6.294, 0.89], [5.036, 1.259, 0.89], [5.036, 3.777, 0.89], [7.553, 6.294, 0.89], [7.553, 1.259, 0.89], [7.553, 3.777, 0.89], [3.777, 3.777, 1.78], [3.777, 6.294, 1.78], [3.777, 1.259, 1.78], [6.294, 3.777, 1.78], [6.294, 6.294, 1.78], [6.294, 1.259, 1.78], [1.259, 3.777, 1.78], [1.259, 6.294, 1.78], [1.259, 1.259, 1.78], [3.777, 5.036, 2.67], [3.777, 7.553, 2.67], [3.777, 2.518, 2.67], [6.294, 5.036, 2.67], [6.294, 7.553, 2.67], [6.294, 2.518, 2.67], [1.259, 5.036, 2.67], [1.259, 7.553, 2.67], [1.259, 2.518, 2.67], [5.036, 2.518, 3.561], [5.036, 5.036, 3.561], [5.036, 0.0, 3.561], [7.553, 2.518, 3.561], [7.553, 5.036, 3.561], [7.553, 0.0, 3.561], [2.518, 2.518, 3.561], [2.518, 5.036, 3.561], [2.518, 0.0, 3.561], [5.035, 1.271, 4.438], [7.552, 1.273, 4.439], [2.516, 6.282, 4.441], [5.034, 6.283, 4.439], [2.518, 1.273, 4.439], [7.552, 6.28, 4.437], [5.037, 3.776, 4.471], [2.519, 3.776, 4.47], [7.547, 3.774, 4.472], [1.26, 1.271, 5.317], [1.256, 6.281, 5.316], [6.292, 1.271, 5.322], [6.291, 6.28, 5.325], [3.78, 1.274, 5.324], [3.775, 6.284, 5.322], [1.259, 3.778, 5.368], [6.289, 3.769, 5.381], [3.779, 3.781, 5.377], [1.257, 7.551, 6.153], [6.289, 7.551, 6.16], [3.779, 0.005, 6.163], [1.263, 2.511, 6.256], [1.255, 5.046, 6.262], [6.289, 5.039, 6.271], [6.298, 2.498, 6.274], [3.772, 5.053, 6.272], [3.777, 2.512, 6.269], [2.514, -0.001, 6.999], [-0.002, -0.0, 6.992], [5.036, 7.554, 7.024], [2.52, 2.508, 7.155], [7.546, 5.047, 7.158], [0.004, 2.473, 7.169], [2.514, 5.079, 7.166], [5.029, 5.074, 7.191], [5.043, 2.482, 7.191], [7.552, 1.153, 7.979], [2.516, 6.398, 7.982], [2.503, 1.182, 7.987], [0.012, 6.372, 7.985], [5.048, 6.392, 8.03], [5.023, 1.165, 8.031], [5.037, 3.778, 8.088], [2.508, 3.828, 8.106], [0.008, 3.728, 8.107], [6.304, 0.832, 8.791], [3.767, 6.728, 8.79], [1.279, 6.732, 8.806], [1.237, 0.819, 8.802], [6.337, 6.756, 8.842], [3.732, 0.801, 8.842], [3.747, 3.744, 8.944], [6.324, 3.811, 8.944], [1.258, 3.774, 8.984], [0.314, 5.391, 10.232], [2.2, 2.16, 10.232], [5.033, 3.783, 10.481], [6.451, 0.565, 10.851], [3.626, 6.992, 10.849], [7.481, 2.851, 11.678], [2.592, 4.7, 11.674], [1.265, 0.003, 11.85], [4.355, 1.714, 11.971], [5.722, 5.842, 11.975], [2.029, 2.257, 14.872], [6.562, 0.74, 14.858], [3.54, 6.789, 14.857], [0.521, 5.273, 14.873], [5.051, 3.765, 14.885], [1.278, 7.54, 16.074], [5.81, 6.031, 16.083], [2.788, 4.521, 16.076], [7.322, 3.007, 16.077], [4.298, 1.496, 16.083], [2.036, 2.252, 17.693], [6.567, 0.74, 17.695], [3.545, 6.785, 17.694], [0.522, 5.272, 17.693], [5.056, 3.762, 17.699], [1.28, 7.538, 19.221], [5.811, 6.028, 19.224], [2.79, 4.519, 19.227], [7.322, 3.005, 19.227], [4.302, 1.496, 19.224], [2.039, 2.256, 20.842], [6.567, 0.745, 20.836], [3.549, 6.787, 20.836], [0.524, 5.275, 20.842], [5.058, 3.766, 20.846], [1.281, 7.543, 22.035], [5.81, 6.03, 22.063], [2.788, 4.521, 22.05], [7.327, 3.012, 22.049], [4.306, 1.5, 22.062]]}, "structure_relaxed_in_r2scan": {"lattice_angstrom": [[7.553, 0.0, 0.0], [0.0, 7.553, 0.0], [-2.491, -2.537, 37.157]], "species": ["Se", "Se", "Se", "Se", "Se", "Ta", "Ta", "Ta", "Ta", "Ta", "C", "C", "C", "C", "C", "C", "C", "C", "C", "C", "C", "C", "C", "C", "C", "C", "C", "C", "C", "C", "C", "C", "C", "C", "C", "C", "C", "C", "C", "C", "C", "C", "C", "C", "C", "C", "C", "C", "C", "C", "C", "C", "C", "C", "C", "C", "C", "C", "C", "C", "C", "C", "C", "C", "C", "C", "C", "C", "C", "C", "C", "C", "C", "C", "C", "C", "C", "C", "C", "C", "C", "C", "C", "C", "C", "C", "C", "C", "C", "C", "C", "C", "C", "C", "C", "C", "C", "C", "C", "C", "C", "C", "C", "C", "C", "C", "C", "C", "C", "C", "C", "C", "C", "C", "C", "C", "C", "C", "C", "C", "C", "C", "C", "C", "C", "C", "C", "C", "C", "C", "C", "C", "C", "C", "C", "C", "C", "C", "C", "C", "C", "C", "C", "C", "C", "C", "C", "C", "C", "C", "C", "C", "C", "C", "C", "C", "C", "C", "C", "C", "C", "C", "C", "C", "C", "C", "C", "C", "C", "C", "C", "C", "C", "C", "C", "C", "C", "C", "C", "C", "C", "C", "C", "C", "C", "C", "C", "C", "C", "C", "C", "C", "C", "C", "C", "C", "C", "C", "C", "Ta", "Ta", "Ta", "Ta", "Ta", "Se", "Se", "Se", "Se", "Se", "Se", "Se", "Se", "Se", "Se", "Ta", "Ta", "Ta", "Ta", "Ta", "Ta", "Ta", "Ta", "Ta", "Ta", "Ta", "Ta", "Ta", "Ta", "Ta", "Ta", "Ta", "Ta", "Ta", "Ta", "Se", "Se", "Se", "Se", "Se"], "cartesian_positions_angstrom": [[5.843, 1.806, -12.042], [1.716, 3.234, -12.044], [-0.001, 6.3, -11.743], [4.734, 5.032, -11.692], [2.827, -0.002, -11.697], [6.937, 3.874, -10.857], [0.625, 1.167, -10.858], [3.777, 2.521, -10.509], [2.163, 5.38, -10.23], [5.388, 7.219, -10.223], [3.774, 6.294, -8.976], [3.803, 1.234, -8.972], [3.747, 3.801, -8.971], [0.794, 3.817, -8.851], [6.758, 1.215, -8.851], [6.722, 6.282, -8.802], [0.829, 6.304, -8.801], [0.81, 1.243, -8.788], [6.743, 3.792, -8.787], [3.736, 7.55, -8.105], [3.814, 5.038, -8.105], [3.775, 2.517, -8.096], [1.161, 2.524, -8.033], [6.39, 2.51, -8.034], [6.38, 7.544, -7.972], [1.17, 5.043, -7.971], [1.158, -0.004, -7.982], [6.392, 5.038, -7.982], [2.485, 2.509, -7.199], [5.065, 2.525, -7.199], [2.476, 0.003, -7.175], [5.074, 5.032, -7.176], [5.041, 0.0, -7.166], [2.51, 5.033, -7.166], [-0.001, 2.515, -7.028], [7.552, -0.007, -6.99], [-0.004, 5.04, -6.99], [2.5, 1.259, -6.275], [5.039, 6.293, -6.266], [5.053, 3.776, -6.275], [2.511, 6.294, -6.267], [2.513, 3.77, -6.278], [5.039, 1.263, -6.278], [7.549, 1.261, -6.163], [-0.0, 3.772, -6.165], [7.553, 6.293, -6.146], [3.775, 6.293, -5.371], [3.772, 1.263, -5.381], [3.78, 3.77, -5.382], [1.273, 3.772, -5.329], [6.277, 1.262, -5.327], [6.283, 3.776, -5.325], [1.268, 1.261, -5.326], [1.274, 6.293, -5.319], [6.278, 6.296, -5.317], [3.777, 2.517, -4.473], [3.777, 7.555, -4.473], [3.776, 5.031, -4.473], [1.272, 5.034, -4.442], [6.28, 0.003, -4.44], [6.282, 2.518, -4.443], [1.272, 7.554, -4.442], [1.271, 2.517, -4.442], [6.282, 5.034, -4.44], [0.0, 0.0, -3.561], [0.0, 2.518, -3.561], [0.0, 5.036, -3.561], [2.518, 0.0, -3.561], [2.518, 2.518, -3.561], [2.518, 5.036, -3.561], [5.036, 0.0, -3.561], [5.036, 2.518, -3.561], [5.036, 5.036, -3.561], [0.0, 1.259, -2.67], [0.0, 3.777, -2.67], [0.0, 6.294, -2.67], [2.518, 1.259, -2.67], [2.518, 3.777, -2.67], [2.518, 6.294, -2.67], [5.036, 1.259, -2.67], [5.036, 3.777, -2.67], [5.036, 6.294, -2.67], [1.259, 6.294, -1.78], [1.259, 1.259, -1.78], [1.259, 3.777, -1.78], [3.777, 6.294, -1.78], [3.777, 1.259, -1.78], [3.777, 3.777, -1.78], [6.294, 6.294, -1.78], [6.294, 1.259, -1.78], [6.294, 3.777, -1.78], [1.259, 7.553, -0.89], [1.259, 2.518, -0.89], [1.259, 5.036, -0.89], [3.777, 7.553, -0.89], [3.777, 2.518, -0.89], [3.777, 5.036, -0.89], [6.294, 7.553, -0.89], [6.294, 2.518, -0.89], [6.294, 5.036, -0.89], [2.518, 5.036, 0.0], [2.518, 0.0, 0.0], [2.518, 2.518, 0.0], [5.036, 5.036, 0.0], [5.036, 0.0, 0.0], [5.036, 2.518, 0.0], [7.553, 5.036, 0.0], [7.553, 0.0, 0.0], [7.553, 2.518, 0.0], [2.518, 6.294, 0.89], [2.518, 1.259, 0.89], [2.518, 3.777, 0.89], [5.036, 6.294, 0.89], [5.036, 1.259, 0.89], [5.036, 3.777, 0.89], [7.553, 6.294, 0.89], [7.553, 1.259, 0.89], [7.553, 3.777, 0.89], [3.777, 3.777, 1.78], [3.777, 6.294, 1.78], [3.777, 1.259, 1.78], [6.294, 3.777, 1.78], [6.294, 6.294, 1.78], [6.294, 1.259, 1.78], [1.259, 3.777, 1.78], [1.259, 6.294, 1.78], [1.259, 1.259, 1.78], [3.777, 5.036, 2.67], [3.777, 7.553, 2.67], [3.777, 2.518, 2.67], [6.294, 5.036, 2.67], [6.294, 7.553, 2.67], [6.294, 2.518, 2.67], [1.259, 5.036, 2.67], [1.259, 7.553, 2.67], [1.259, 2.518, 2.67], [5.036, 2.518, 3.561], [5.036, 5.036, 3.561], [5.036, 0.0, 3.561], [7.553, 2.518, 3.561], [7.553, 5.036, 3.561], [7.553, 0.0, 3.561], [2.518, 2.518, 3.561], [2.518, 5.036, 3.561], [2.518, 0.0, 3.561], [5.037, 1.271, 4.443], [7.552, 1.271, 4.44], [2.518, 6.282, 4.44], [5.036, 6.282, 4.443], [2.519, 1.272, 4.441], [7.551, 6.281, 4.442], [5.038, 3.777, 4.473], [2.518, 3.777, 4.472], [7.551, 3.776, 4.472], [1.259, 1.275, 5.317], [1.258, 6.279, 5.319], [6.293, 1.269, 5.325], [6.291, 6.278, 5.329], [3.781, 1.274, 5.327], [3.778, 6.284, 5.323], [1.258, 3.776, 5.373], [6.291, 3.773, 5.382], [3.781, 3.781, 5.377], [1.259, 7.554, 6.147], [6.292, 7.552, 6.165], [3.779, 0.0, 6.163], [1.261, 2.511, 6.268], [1.261, 5.04, 6.268], [6.288, 5.039, 6.278], [6.292, 2.499, 6.275], [3.778, 5.053, 6.272], [3.782, 2.515, 6.274], [2.512, -0.002, 6.992], [0.006, 0.002, 6.992], [5.035, 7.553, 7.03], [2.522, 2.511, 7.166], [7.552, 5.042, 7.165], [-0.004, 2.478, 7.174], [2.523, 5.075, 7.176], [5.027, 5.066, 7.199], [5.04, 2.487, 7.199], [7.557, 1.161, 7.983], [2.514, 6.393, 7.982], [2.508, 1.171, 7.972], [0.009, 6.381, 7.971], [5.042, 6.39, 8.035], [5.029, 1.163, 8.035], [5.036, 3.776, 8.096], [2.516, 3.814, 8.105], [0.002, 3.738, 8.104], [6.311, 0.811, 8.788], [3.76, 6.741, 8.788], [1.269, 6.723, 8.801], [1.247, 0.829, 8.803], [6.337, 6.761, 8.85], [3.734, 0.793, 8.85], [3.753, 3.747, 8.971], [6.319, 3.805, 8.971], [1.259, 3.776, 8.975], [0.342, 5.389, 10.225], [2.181, 2.165, 10.223], [5.036, 3.778, 10.508], [6.393, 0.619, 10.857], [3.686, 6.93, 10.858], [7.554, 2.822, 11.691], [2.52, 4.728, 11.691], [1.264, 0.0, 11.739], [4.324, 1.712, 12.035], [5.756, 5.839, 12.037], [2.03, 2.259, 14.923], [6.565, 0.748, 14.925], [3.535, 6.786, 14.925], [0.517, 5.276, 14.923], [5.05, 3.767, 14.943], [1.273, 7.544, 16.138], [5.805, 6.04, 16.135], [2.786, 4.518, 16.143], [7.315, 3.016, 16.143], [4.296, 1.494, 16.136], [2.028, 2.254, 17.768], [6.559, 0.746, 17.768], [3.542, 6.787, 17.768], [0.52, 5.279, 17.768], [5.051, 3.767, 17.771], [1.274, 7.543, 19.302], [5.807, 6.035, 19.306], [2.787, 4.521, 19.305], [7.316, 3.012, 19.305], [4.295, 1.499, 19.306], [2.027, 2.255, 20.93], [6.556, 0.745, 20.937], [3.548, 6.789, 20.936], [0.523, 5.279, 20.93], [5.052, 3.766, 20.934], [1.275, 7.543, 22.134], [5.81, 6.029, 22.15], [2.784, 4.523, 22.151], [7.32, 3.01, 22.151], [4.294, 1.504, 22.15]]}}], "notes_on_the_results": {"notes": ["the chemical potentials given are in the middle of the range that the two crystals allow; the search could add or remove atoms at those, as if from a reservoir, and the interface energy includes what that gained; had the two crystals been their only source, with pure elements left over, the same cells would give about 4.1 J/m², or less if those elements reacted in turn"]}, "run_times": ["structure search with the learned potential PET-MAD, 3 runs (113 to 239 atoms): 890 to 1,703 s each on 16 vCPUs (AMD EPYC).", "r²SCAN relaxation in our DFT code (239 atoms): 234 s on 16 vCPUs (AMD EPYC).", "r²SCAN single point in our DFT code (239 atoms): 781 s on 16 vCPUs (AMD EPYC)."]}